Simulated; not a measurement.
{"formula": "Cs4KBr5", "space_group": "I4/mmm", "property": "effective masses", "method": {"name": "r²SCAN+rVV10 without spin–orbit coupling or phonons, as the bare bands' conductivity masses, averaged over each edge's carriers at 300 K", "program": "The DFT code and BoltzTraP2 26.3.1", "known_error": "We have no test on bands as narrow as its holes', whose masses depend strongly on the functional, and whose real carriers often hop as small polarons, while in our tests the electrons' masses of 12 semiconductors were 8% off HSE06's."}, "notes": ["A carrier's mass is the harmonic mean over directions.", "The distance to the next band is the least at one k-point, among the states within 0.1 eV of the edge.", "The remaining notes are on the crystal's structure and ground state.", "The gap of a halide in r²SCAN+rVV10 is typically 25 to 35% too narrow, by our tests."], "values": {"electron_mass_mₑ": 0.39, "electron_density_of_states_mass_mₑ": 0.39, "effective_density_of_conduction_states_at_300_K_per_cm3": 6e+18, "conduction_bottom_at": "Γ", "distance_to_the_next_conduction_band_eV": 0.34, "hole_mass_mₑ": 8.0, "hole_masses_by_direction_mₑ": {"in the ab plane": 12, "along c": 4.8}, "hole_density_of_states_mass_mₑ": 15, "effective_density_of_valence_states_at_300_K_per_cm3": 1.4e+21, "valence_top_at": "Γ", "distance_to_the_next_valence_band_eV": 0.0}, "structure": {"cell": {"a": 5.04, "c": 35.423}, "sites": [["Cs", "4e", 0, 0, 0.1976], ["Cs", "4e", 0, 0, 0.4014], ["K", "2a", 0, 0, 0], ["Br", "2b", 0, 0, 0.5], ["Br", "4e", 0, 0, 0.0939], ["Br", "4e", 0, 0, 0.2994]], "relaxed_in": "r²SCAN+rVV10", "starting_structure": "a calculated one from the Alexandria database"}, "ground_state": {"method": "r²SCAN+rVV10", "program": "dft", "energy_above_hull_meV_per_atom": 51, "magnetic_order": "none"}, "run_times": {"this_property": ["r²SCAN+rVV10 single point with band energies, 2 runs (10 atoms, 25 k-points): 8 s (bands at 1 k-point) and 17 s (bands at 21 k-points) on 4 vCPUs (Intel Xeon).", "r²SCAN+rVV10 single point with band energies, 5 runs (10 atoms, 25 k-points): from 10 s (bands at 51 k-points) to 34 s (bands at 320 k-points) on 16 vCPUs (Intel Xeon), summing to 91 s.", "BoltzTraP2, band interpolation and Boltzmann transport (10 atoms, 16 bands, 395 irreducible k-points): 8 s on 4 vCPUs (AMD EPYC).", "Together these used 26 vCPU-minutes."]}}